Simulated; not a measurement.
{"formula": "Ba2InBi2", "space_group": "Cmc2_1", "property": "Bader charges", "method": {"name": "r²SCAN+rVV10, with Bader's analysis of the density", "program": "our DFT code", "known_error": "In our tests on over 100 crystals, our DFT code's and VASP's mean charges of an element differed by 0.01 e in the median, and by about 0.3 e at most, in perchlorates, where our DFT code's match a calculation with all the electrons."}, "notes": ["Sites are numbered by element in the order of the structure's list, and are given only where an element's atoms differ by 0.05 e or more.", "A Bader charge is not an oxidation state: in a salt it's usually smaller, and in an alloy it also counts how the atoms share the space.", "Our own script averages the atoms' charges, and gives any maximum of the density on a bond between two like atoms of a non-metal or metalloid to those atoms.", "Electrons between the atoms, as in an electride, count as an atom's unless the density has a maximum there.", "The values leave out spin–orbit coupling."], "caution": "The crystal's structure or ground state is in some doubt; see the notes after the results.", "structure": {"cell": {"a": 4.975, "b": 18.279, "c": 9.159}, "sites": [["Ba", "4a", 0, 0.0323, 0], ["Ba", "4a", 0, 0.2026, 0.3564], ["In", "4a", 0, 0.4087, 0.1439], ["Bi", "4a", 0, 0.1729, 0.7377], ["Bi", "4a", 0, 0.4393, 0.7863]], "relaxed_in": "r²SCAN+rVV10", "starting_structure": "a calculated one from the Alexandria database"}, "values": {"mean_charges_e": {"Ba": 1.27, "In": 0.0, "Bi": -1.27}, "charges_of_unlike_sites_e": {"Bi1": -1.24, "Bi2": -1.3}, "mean_basin_volumes_Å3": {"Ba": 32.9, "In": 31.7, "Bi": 55.3}}, "ground_state": {"method": "r²SCAN+rVV10", "program": "our DFT code", "energy_above_hull_meV_per_atom": 70, "magnetic_order": "none"}, "notes_on_the_results": {"notes": ["The remaining notes are on the crystal's structure and ground state.", "Started from a learned potential's guess instead, DFT relaxes the crystal into another form, with space group Cmc2_1 and 39.21 Å³ per atom, which is 4 meV per atom lower."]}, "run_times": {"this_property": ["Our DFT code, r²SCAN+rVV10 single point with Bader charges (10 atoms, 240 k-points): 30 s on 16 vCPUs (AMD EPYC)."]}}